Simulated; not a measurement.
{"formula": "Li2PbMg3O6", "space_group": "C2/m", "property": "spin–orbit splittings at the band edges", "method": {"name": "r²SCAN with spin–orbit coupling", "program": "dft", "known_error": "In our tests on 11 semiconductors with no atom heavier than tellurium, r²SCAN's split-off energies were typically 5% under the measured ones (in Carrier and Wei, arXiv:cond-mat/0403409), while its gaps are usually too narrow, and its spin splittings have had only one test against measurement (Sakano et al., arXiv:1205.3005)."}, "notes": ["The bands, and so the gap, were made self-consistent with spin–orbit coupling, with no atom moved.", "The crystal has an inversion, which with time reversal keeps every level twofold, so no band's spins are split.", "Coordinates of k are in the reciprocal axes of the conventional cell.", "The remaining notes are on the crystal's structure and ground state.", "The gap in r²SCAN is typically 20 to 30% too narrow, by our tests."], "structure": {"cell": {"a": 5.248, "b": 9.088, "c": 5.288, "beta": 109.15}, "sites": [["Li", "4g", 0, 0.3354, 0], ["Pb", "2a", 0, 0, 0], ["Mg", "2d", 0, 0.5, 0.5], ["Mg", "4h", 0, 0.172, 0.5], ["O", "4i", 0.2401, 0, 0.7382], ["O", "8j", 0.2465, 0.3359, 0.7329]], "relaxed_in": "r²SCAN", "starting_structure": "a calculated one from the Alexandria database"}, "values": {"r²SCAN_gap_without_the_coupling_eV": 2.62, "r²SCAN_gap_with_the_coupling_eV": 2.64, "valence_top_at": "near k = (0, 0.03, 0.5)", "conduction_bottom_at": "Γ", "valence_spin_splitting_meV": 0, "valence_spin_splitting_coefficient_α_eV_Å": 0, "conduction_spin_splitting_meV": 0, "conduction_spin_splitting_coefficient_α_eV_Å": 0}, "ground_state": {"method": "r²SCAN", "program": "dft", "energy_above_hull_meV_per_atom": 8, "magnetic_order": "none"}, "notes_on_the_results": {"notes": ["Without the coupling, neither edge is a threefold level that lies clear of the other bands, so no split-off energy is given."]}, "run_times": {"this_property": ["r²SCAN+SOC single point with band energies (12 atoms, 84 k-points, with a search for the band edges over many further k-points): 8 s on 16 vCPUs (AMD EPYC)."]}}